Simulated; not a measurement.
{"formula": "BaZr(PO4)2", "space_group": "C2/m", "property": "surface energy and band edges", "of": {"face": "(1 0 1)", "termination": "O, with O at 0.15 Å and 2 O at 0.32 Å beneath it as cut"}, "method": {"name": "r²SCAN on a slab, with HSE06 for the band edges that are marked so", "program": "dft", "known_error": "In our tests on ten faces, ionisation energies were on average 0.4 eV off in HSE06 and 0.8 in r²SCAN, and up to 1.1 and 1.7 too low (MgO), and seven faces' affinities 0.3 and 0.4 eV off on average, and up to 0.9 and 1.2; the surface energy is untested."}, "notes": ["The band edges are the crystal's own, and leave out the face's states in the gap.", "The cut breaks 12.5 Ba–O (2.82 to 3.19 Å) and 3.1 Zr–O (2.03 Å) bonds per nm², for the two new faces together.", "The slab is bare and stoichiometric. A learned potential (PET-OMat) chose its cut and starting positions, from which r²SCAN relaxed it, with its middle held. A reconstruction may have been missed.", "The remaining notes are on the crystal's structure and ground state.", "The gap in r²SCAN is typically 20 to 30% too narrow, by our tests."], "caution": "Some of these results are doubtful; see the notes after them.", "values": {"surface_energy_J_per_m2": 0.66, "ionisation_energy_eV": 7.76, "electron_affinity_eV": 2.78, "ionisation_energy_hse06_eV": 8.6, "electron_affinity_hse06_eV": 2.43, "gap_at_face_eV": 4.21, "filled_surface_states_above_valence_top_eV": 0.76, "tensile_surface_stress_averaged_over_directions_N_per_m": 1.9, "outer_atoms_move_out_from_slab_middle_A": {"O": -0.3}}, "structure": {"cell": {"a": 8.564, "b": 5.334, "c": 7.911, "beta": 93.41}, "sites": [["Ba", "2a", 0, 0, 0], ["Zr", "2c", 0, 0, 0.5], ["P", "4i", 0.3638, 0, 0.7209], ["O", "4i", 0.2287, 0, 0.5846], ["O", "4i", 0.3125, 0, 0.9003], ["O", "8j", 0.0351, 0.2645, 0.3093]], "relaxed_in": "r²SCAN", "starting_structure": "a calculated one from the Materials Project", "slab": {"atoms": 72, "thickness_A": 16.9, "surface_cell": {"a": 5.33, "b": 12.0, "gamma": 90.0}}}, "ground_state": {"method": "r²SCAN", "program": "dft", "energy_above_hull_meV_per_atom": 0, "magnetic_order": "none"}, "notes_on_the_results": {"notes": ["Relaxing moves O atoms by up to 1.1 Å, so the values are of a face that has rearranged, and may no longer end as it was cut."]}, "run_times": {"this_property": ["The learned potential PET-OMat, first guess at the structure, which DFT may not use (12 atoms): 10 s on 4 vCPUs (Intel Xeon).", "The learned potential PET-OMat, screening and relaxations of candidate slabs, 4 runs (at most 128 atoms): from 2.4 min (1 face) to 11 min (13 faces) on 16 vCPUs (Intel Xeon), summing to 19 min.", "r²SCAN relaxation in a fixed cell, 6 runs (cell with vacuum): from 18 s (36 atoms, 9 k-points, 8 steps) to 45 s (72 atoms, 6 k-points, 7 steps) on 16 vCPUs (AMD EPYC), summing to 3.0 min.", "r²SCAN single point, 7 runs (cell with vacuum): from 15 s (48 atoms, 6 k-points) to 32 s (72 atoms, 8 k-points) on 16 vCPUs (AMD EPYC), summing to 2.5 min.", "r²SCAN single point, 5 runs: from 12 s (12 atoms, 72 k-points) to 33 s (48 atoms, 6 k-points, cell with vacuum) on 4 vCPUs (AMD EPYC), summing to 1.8 min.", "r²SCAN single point with band energies, 3 runs (cell with vacuum): from 53 s (60 atoms, 12 k-points, bands at 22 k-points) to 62 s (72 atoms, 8 k-points, bands at 18 k-points) on 16 vCPUs (AMD EPYC), summing to 2.9 min.", "r²SCAN single point with band energies, 2 runs (12 atoms, bands at 1 k-point): 8 s (30 k-points) and 9 s (48 k-points) on 4 vCPUs (AMD EPYC).", "HSE06 single point with band energies (12 atoms, 30 k-points, bands at 3 k-points): 16 s on 16 vCPUs (AMD EPYC).", "HSE06 single point, 3 runs (6 k-points, cell with vacuum): from 4.7 min (36 atoms) to 21 min (48 atoms) on 16 vCPUs (AMD EPYC), summing to 39 min.", "Together these used 18 vCPU-hours.", "These runs were for 3 cuts of its faces together."]}}